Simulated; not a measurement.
{"formula": "Ba2ZnWO6", "space_group": "Fm-3m", "property": "the electronic and static permittivities, Born charges and optical vibrations at Γ", "method": {"name": "the dielectric response, starting from the crystal as relaxed in r²SCAN0", "program": "our DFT code", "run_in": "r²SCAN0", "as_run": ["Our DFT code calculated the response to a field and the vibrations at Γ by perturbation theory in r²SCAN0, for the relaxed crystal."], "by_quantity": ["birefringence: r²SCAN0, of the electrons alone, at long wavelengths; in size", "refractive index: r²SCAN0, of the electrons alone, at long wavelengths"], "in_general": "Perturbation theory gives the electronic permittivity and, except in most magnets, the Born charges. Where it can't take the ground state's functional, another stands in. Harmonic vibrations give the ions' part. Against measurements, r²SCAN's electronic permittivity was typically 5% off (HSE06's 2%), at worst 31% high or 66% low, and the top frequency 3%. Across 120 crystals, r²SCAN's static permittivity was typically 4% off below 20, and 21% above. Our DFT code gives the electrons' response and force constants. A repeat uses VASP. Our own scripts take slopes where runs give only forces or Berry phases, impose symmetry and sum rules, find the modes, and apply Gonze and Lee's formulas."}, "notes": ["Our DFT code calculated the response to a field and the vibrations at Γ by perturbation theory in r²SCAN0, for the relaxed crystal."], "values": {"electronic_permittivity": 4.13, "static_permittivity": 30.4, "refractive_index": 2.032, "birefringence": 0, "lowest_optical_vibration_at_Γ_in_cm⁻¹": 125, "highest_vibration_at_Γ_without_the_longitudinal_shift_in_cm⁻¹": 856, "highest_vibration_at_Γ_with_the_longitudinal_shift_in_cm⁻¹": 856}, "structure": {"cell": {"a": 8.084}, "sites": [["Ba", "8c", 0.25, 0.25, 0.25], ["Zn", "4a", 0, 0, 0], ["W", "4b", 0.5, 0.5, 0.5], ["O", "24e", 0.2635, 0, 0]], "relaxed_in": "r²SCAN0", "starting_structure": "a calculated one from the Materials Project"}, "notes_on_the_results": {"notes": ["Electronic permittivity ε∞, with the ions held: 4.13. Well below the gap and above the vibrations, the mean gives a refractive index of 2.032.", "Born charges in e, as means over directions: Ba +2.77, Zn +3.15, W +7.18, O −2.65 (principal values −4.14, −1.90 and −1.90).", "Static permittivity, with the ions free and the cell held: 30.4. Of the 26.3 that the ions add to the mean, 17.0 comes from the vibration at 152 cm⁻¹ (kinetic energy 71% Zn and 24% O), 5.30 from that at 311 cm⁻¹ (53% O and 41% W) and 2.90 from that at 137 cm⁻¹ (55% Ba, 22% W, 12% Zn and 11% O). The polar vibrations' mean frequency, weighted by what each adds and taken over inverse squares, is 167 cm⁻¹.", "Optical vibrations at Γ, without the longitudinal shift, in cm⁻¹: 125 (×3), 137* (×3), 143 (×3), 152* (×3), 270 (×3), 311* (×3), 450 (×3), 547 (×2), 589* (×3), 856. Those marked * are infrared-active. The lowest one's kinetic energy is 100% Ba, and the highest one's 100% O. With the field that a long polar wave brings, the polar vibrations reach 728 cm⁻¹ at most, so the highest frequency is still the 856 of one that isn't polar."]}, "run_times": {"this_calculation": ["Our DFT code, r²SCAN0 DFPT Γ-point phonons with their ground state (10 atoms, 4×4×4 k-mesh): 4.5 min on 16 vCPUs (AMD EPYC).", "Our DFT code, r²SCAN0 single point (10 atoms, 16 k-points): 6 s on 16 vCPUs (AMD EPYC).", "Our DFT code, r²SCAN0 DFPT permittivity and Born charges with their ground state, 2 runs (10 atoms): 34 s (4×4×4 k-mesh) and 61 s (16 k-points) on 16 vCPUs.", "Together these used 99 vCPU-minutes."]}}